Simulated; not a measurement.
{"formula": "MoTe2", "space_group": "P6_3/mmc", "property": "electronic permittivity and Born charges", "method": {"name": "HSE06 perturbation theory, with the ions held, on the structure from r²SCAN+rVV10", "program": "dft", "known_error": "In our tests of HSE06 on 19 crystals without moments, the electronic permittivity was typically 2% from the measured one, and at worst 35% too low."}, "notes": ["The indices and the reflectance, at normal incidence, hold well below the gap and above the vibrations, and the polarisability is by Clausius and Mossotti's relation. A single permittivity is a mean over directions, and the single index and the reflectance follow from the mean electronic permittivity. The principal indices are listed lowest first, and the birefringence is their spread.", "Tensors have x along a and y in the plane of a and b, and a Born tensor is that of the atom at its site's listed position, with a row for each direction of the field.", "The structure's stability wasn't tested in HSE06.", "The values leave out spin–orbit coupling.", "The remaining notes are on the crystal's structure and ground state.", "Without spin–orbit coupling, a narrow gap in r²SCAN+rVV10 of a compound of Sb, Te, Hg or Tl can be too wide as well as too narrow."], "caution": "Some of these results are doubtful; see the notes after them.", "structure": {"cell": {"a": 3.542, "c": 14.18}, "sites": [["Mo", "2c", "1/3", "2/3", 0.25], ["Te", "4f", "1/3", "2/3", 0.6234]], "relaxed_in": "r²SCAN+rVV10", "starting_structure": "a measured one from the Crystallography Open Database"}, "values": {"electronic_permittivity": 14.9, "refractive_index": 3.86, "principal_refractive_indices": [2.879, 4.261, 4.261], "birefringence": 1.382, "reflectance_below_the_gap": 0.346, "electronic_polarisability_Å3_per_formula_unit": 15.1, "electronic_permittivity_tensor": [[18.2, 0, 0], [0, 18.2, 0], [0, 0, 8.29]], "born_charges_e": [{"site": "Mo", "mean": -2.67, "tensor": [[-3.3, 0, 0], [0, -3.3, 0], [0, 0, -1.4]]}, {"site": "Te", "mean": 1.33, "tensor": [[1.65, 0, 0], [0, 1.65, 0], [0, 0, 0.7]]}]}, "measured": ["The measured refractive index is 3.3, for light of 1,550 nm polarised along c, by spectroscopic ellipsometry, on exfoliated multilayer flakes (Munkhbat et al., ACS Photonics, 2022).", "The measured refractive index is about 4.84, for light of 1,550 nm polarised in the basal plane, by spectroscopic ellipsometry, on exfoliated multilayer flakes (Munkhbat et al., ACS Photonics, 2022).", "The measured birefringence is about 1.54, negative, for light of 1,550 nm, by spectroscopic ellipsometry, on exfoliated multilayer flakes (Munkhbat et al., ACS Photonics, 2022).", "An index that is measured with visible or near-infrared light lies above its long-wavelength limit, and the more so the nearer the light is to the gap.", "Measured: electronic permittivity 20.3 (2H, in the basal plane, infrared reflectivity).", "Measured: refractive index 4.84 (2H, at 1550 nm, in the basal plane, spectroscopic ellipsometry).", "Measured: refractive index 3.3 (2H, at 1550 nm, along c, spectroscopic ellipsometry)."], "ground_state": {"method": "r²SCAN+rVV10", "program": "dft", "energy_above_hull_meV_per_atom": 0, "magnetic_order": "none"}, "notes_on_the_results": {"notes": ["Where the gap without exact exchange is narrow or closed, as it is here, HSE06's electronic permittivity can be far off."]}, "run_times": {"this_property": ["HSE06 single point (6 atoms, 72 k-points): 23 s on 16 vCPUs (AMD EPYC).", "HSE06 DFPT permittivity and Born charges with their ground state (6 atoms, 72 k-points, 784-point k-mesh for the field's response in a reduced basis, 16-point k-mesh for the exact exchange in that response): 10 min on 32 vCPUs (Intel Xeon).", "Together these used 5.5 vCPU-hours."]}}